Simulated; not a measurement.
{"formula": "TiCoRuSn", "space_group": "F-43m", "property": "magnetocrystalline anisotropy and orbital moments", "method": {"name": "r²SCAN with spin–orbit coupling, in the projected form, by second variation, summed by tetrahedra", "program": "dft", "known_error": "On 20 ferromagnetic metals in our tests, given their measured structures and orders, it had the measured easy direction for 16 and the anisotropy constant within a factor of two for 10, but another order can reverse its sign. r²SCAN has no unique form for spins that can tilt. On 60 random magnets with small cells, in the DFT code but with smearing, older PAW data and coarser k-meshes, the spin–orbit part in its multicollinear form, which we trust less, differed from the projected form's by a median of 21%, and had the other sign for 6. In the projected form, second variation came within 10% of self-consistent runs for 56 of the 58 of those that had both."}, "notes": ["The anisotropy is for 0 K, and includes the dipolar energy. We haven't tested the orbital moments against measurements.", "The remaining notes are on the crystal's structure and ground state.", "r²SCAN puts the magnetic metals Cr, Fe and Co too low in energy beside many of their compounds, so one that has been made can seem unstable, most of all where that element is among its competing phases.", "r²SCAN can give a metal moments that are too large, or that the real one lacks, and can choose the wrong order."], "values": {"anisotropy_constant_MJ_per_m3": -0.22, "anisotropy_energy_meV_per_magnetic_atom": -0.081, "easy_plane_at_right_angles_to": "c", "direction_is_clear_of_the_k_point_error": true, "orbital_moments_μB": {"spins along c": {"Co": 0.048, "Ru": 0.008}, "spins along a": {"Co": 0.047, "Ru": 0.007}}}, "structure": {"cell": {"a": 6.187}, "sites": [["Ti", "4a", 0, 0, 0], ["Co", "4c", 0.25, 0.25, 0.25], ["Ru", "4d", 0.75, 0.75, 0.75], ["Sn", "4b", 0.5, 0.5, 0.5]], "relaxed_in": "r²SCAN", "starting_structure": "a calculated one from the Open Quantum Materials Database"}, "ground_state": {"method": "r²SCAN", "program": "dft", "energy_above_hull_meV_per_atom": 67, "magnetic_order": "antiferromagnetic"}, "notes_on_the_results": {"notes": ["In the calculated order, spins are opposed in 2/3 of the Co–Co pairs at 4.37 Å and in none at 6.19 Å. The real crystal's pattern can be another.", "Spin–orbit coupling is added to the collinear state by second variation. In r²SCAN the spin moments within atomic spheres are Co ±1.45, Ru ±0.16 μB.", "The spins lie in the plane at right angles to c. Along c they cost 0.081 meV per magnetic atom more, so K = −0.220 MJ/m³, to within about 0.015 from the k-points and how they are summed. The order has less symmetry than the crystal, and this is for the domain whose spins are reversed by the shortest step along [011] and kept by that along [110].", "In meV per magnetic atom, the energy along a less that along c is made of −0.065 from spin–orbit coupling in second variation with smearing, −0.008 from removing the smearing and −0.008 from the dipolar fields between the atoms (without a sample's shape). Half the change in each element's spin–orbit energy is Ti −0.003, Co −0.058, Ru +0.015, Sn −0.016. That splits what two elements cause together equally between them, and would add up to the first part if second order were exact.", "Orbital moments are means over a site's atoms, projected on orthogonalised (Löwdin) atomic orbitals, in second variation, and positive where parallel to the atom's spin.", "The dipolar part is summed over the spin density of the run without spin–orbit coupling. It leaves out each atom's field on itself, taking an atom to be all the points that lie nearest to it.", "In its projected form, r²SCAN sees the spin density only along the direction that is being tested, so a tilt of the spins away from that direction has no exchange field.", "The finest k-mesh has 3,456 points. The directions' energies are summed on it by tetrahedra, which have no smearing but converge more slowly with the k-mesh. The density, the spin and orbital moments and the elements' shares have a Gaussian smearing of 0.1 eV. The PAW data and the cutoff, of 561 eV, are the defaults of the DFT code."]}, "run_times": {"this_property": ["r²SCAN single point (8 atoms, 432 k-points, spin-polarised): 66 s on 4 vCPUs (Intel Xeon).", "NumPy and SciPy, dipolar sum over the spin density: 6 s on 4 vCPUs (Intel Xeon).", "r²SCAN single point with force-theorem magnetic anisotropy, continued from the converged state (8 atoms, 432 k-points, 3,456-point k-mesh for the non-self-consistent bands, spin-polarised): 9.2 min on 4 vCPUs (Intel Xeon).", "Together these used 42 vCPU-minutes."]}}